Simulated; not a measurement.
{"formula": "Au3ZnGa2", "space_group": "Pmmn", "property": "relaxed structure and formation energy", "method": {"name": "r²SCAN", "program": "our DFT code", "known_error": "On alloys and other crystals with few anions or none in our tests, it missed measured formation enthalpies by 0.05 eV per atom and volumes by 1.5% on average. Its competing phases and elements may have used any of our builds. Put on one zero, their energies agreed within 0.13 meV per atom in nine of ten, but about one magnetic run in fifty ended in another state."}, "notes": ["A learned potential took the relaxation's first steps, and DFT finished it. No distortion of lower symmetry was looked for, except any that an order of spins or orbitals brings, so the crystal may be unstable against one.", "The values with spin–orbit coupling rest on a further run, with no atom moved. All the others leave it out. In our tests on six compounds, our DFT code and VASP differed by 0.01 eV per atom on average in the coupling's effect on the formation energy.", "The hull is built from a list of measured and predicted phases of these elements, in the same method. Most of those were relaxed by a learned potential and then loosely by DFT, which in a few left the potential's cell as it was.", "In our tests the cohesive energies of 22 transition metals missed by 0.4 eV per atom on average, and a compound carries its elements' errors in proportion.", "The states at the Fermi level are averaged over about 0.1 eV.", "A label such as Au1 counts that element's sites, in the structure's order.", "The formation energy is relative to fcc Au, hcp Zn and α-Ga.", "Our list of phases has no other structure of this formula, so none was compared."], "structure": {"origin_choice": 2, "cell": {"a": 3.597, "b": 10.701, "c": 5.271}, "sites": [["Au", "2a", 0.25, 0.25, 0.1573], ["Au", "4e", 0.25, 0.5836, 0.1647], ["Zn", "2a", 0.25, 0.25, 0.6515], ["Ga", "4e", 0.25, 0.5873, 0.6553]], "relaxed_in": "r²SCAN", "before_relaxation": {"source": "a calculated one from the Alexandria database", "space_group": "Pmmn", "origin_choice": 2, "cell": {"a": 3.447, "b": 11.427, "c": 5.341}, "sites": [["Au", "2a", 0.25, 0.25, 0.1562], ["Au", "4e", 0.25, 0.5825, 0.1629], ["Zn", "2a", 0.25, 0.25, 0.6514], ["Ga", "4e", 0.25, 0.5882, 0.6528]]}}, "values": {"formation_energy_eV_per_atom": -0.204, "energy_above_hull_meV_per_atom": 20, "cohesive_energy_eV_per_atom": 3.11, "band_gap_eV": 0.0, "states_at_fermi_level_per_eV_per_atom": 0.2, "unenhanced_sommerfeld_coefficient_mJ_per_K2_per_mol_of_atoms": 0.47, "density_g_per_cm3": 13.03, "volume_Å3_per_atom": 16.91, "magnetic_order": "none", "formation_energy_with_spin_orbit_eV_per_atom": -0.215, "band_gap_with_spin_orbit_eV": 0.0, "states_at_fermi_level_with_spin_orbit_per_eV_per_atom": 0.2, "dimensions_of_bonding": 3, "is_polar": false, "nearest_neighbours_Å": {"Au–Ga": 2.59, "Au–Zn": 2.6}, "neighbours": {"Au1": "2 Zn at 2.60 and 2.67 Å, 4 Ga at 2.69 Å and 4 Au at 3.05 Å", "Au2": "4 Ga (1 at 2.59, 1 at 2.69 and 2 at 2.73 Å), 2 Zn at 2.71 Å and 4 Au (2 at 3.05 and 2 at 3.07 Å)", "Zn": "6 Au (1 at 2.60, 1 at 2.67 and 4 at 2.71 Å) and 4 Ga at 2.98 Å", "Ga": "6 Au (1 at 2.59, 3 at 2.69 and 2 at 2.73 Å), 2 Zn at 2.98 Å and 2 Ga at 3.07 Å"}, "shortest_distances_of_other_pairs_Å": {"Zn–Zn": 3.6}, "lowest_mixture_of_other_formulas": [{"formula": "AuGa", "space_group": "Pnma", "share_of_atoms": 0.667, "formation_energy_eV_per_atom": -0.219, "structure_is_from": "the Materials Project"}, {"formula": "AuZn", "space_group": "P2_13", "share_of_atoms": 0.333, "formation_energy_eV_per_atom": -0.232, "structure_is_by_analogy": true}], "energy_above_that_mixture_meV_per_atom": 20}, "notes_on_the_results": {"notes": ["The AuZn in the mixture lies 10 meV per atom below a measured form, which is in space group Pm-3m (COD 1510322).", "No lower state came from starting with parallel spins."]}, "run_times": {"relaxation_and_ground_state": ["The learned potential PET-MAD, first guess at the structure, which DFT may not use (12 atoms): 13 s on 4 vCPUs (AMD EPYC).", "Our DFT code, r²SCAN single point, 5 runs (12 atoms): from 14 s (160 k-points, light settings) to 30 s (420 k-points) on 4 vCPUs (AMD EPYC), summing to 1.7 min.", "Our DFT code, r²SCAN relaxation, 2 runs (12 atoms, 6 steps): 12 s (180 k-points) and 25 s (420 k-points) on 16 vCPUs (AMD EPYC).", "Our DFT code, r²SCAN single point with band energies (12 atoms, 216 k-points, bands at 222 k-points): 17 s on 16 vCPUs (AMD EPYC).", "Our DFT code, r²SCAN single point with density of states (12 atoms, 96 k-points, 768-point k-mesh for the density of states): 14 s on 16 vCPUs (AMD EPYC).", "Our DFT code, r²SCAN+SOC single point with density of states (12 atoms, 96 k-points, 768-point k-mesh for the density of states): 42 s on 16 vCPUs (AMD EPYC).", "Together these used 37 vCPU-minutes."]}}